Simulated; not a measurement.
{"formula": "Sc3InAl", "space_group": "Cmcm", "property": "relaxed structure and formation energy", "method": {"name": "r²SCAN", "program": "dft", "known_error": "On alloys and other crystals with few anions or none in our tests, it missed measured formation enthalpies by 0.05 eV per atom and volumes by 1.5% on average. Its competing phases and elements may have used any of our builds. Put on one zero, their energies agreed within 0.13 meV per atom in nine of ten, but about one magnetic run in fifty ended in another state."}, "notes": ["A learned potential took the relaxation's first steps, and DFT finished it. No distortion of lower symmetry was looked for, except any that an order of spins or orbitals brings, so the crystal may be unstable against one.", "The hull is built from a list of measured and predicted phases of these elements, in the same method. Most of those were relaxed by a learned potential and then loosely by DFT, which in a few left the potential's cell as it was.", "In our tests the cohesive energies of 22 transition metals missed by 0.4 eV per atom on average, and a compound carries its elements' errors in proportion.", "The states at the Fermi level are averaged over about 0.1 eV.", "A label such as Sc1 counts that element's sites, in the structure's order.", "The formation energy is relative to hcp Sc (ferromagnetic in r²SCAN, unlike the real metal; the moments lower that metal by about 40 meV per Sc atom), tetragonal In and fcc Al.", "Our list of phases has no other structure of this formula, so none was compared."], "caution": "Some of these results are doubtful; see the notes after them.", "values": {"formation_energy_eV_per_atom": -0.397, "energy_above_hull_meV_per_atom": 81, "cohesive_energy_eV_per_atom": 4.01, "band_gap_eV": 0.0, "states_at_fermi_level_per_eV_per_atom": 0.68, "unenhanced_sommerfeld_coefficient_mJ_per_K2_per_mol_of_atoms": 1.6, "density_g_per_cm3": 4.24, "volume_Å3_per_atom": 21.69, "magnetic_order": "ferrimagnetic", "kind_of_order_is_decided_in_this_method": false, "net_moment_μB_per_formula_unit": 0.15, "dimensions_of_bonding": 3, "is_polar": false, "nearest_neighbours_Å": {"Sc–Al": 3.06, "Sc–In": 3.06}, "neighbours": {"Sc1": "2 In at 3.06 Å, 2 Al at 3.06 Å and 8 Sc (4 at 3.17 and 4 at 3.32 Å) [cuboctahedron]", "Sc2": "4 Al at 3.06 Å, 4 In at 3.06 Å and 4 Sc at 3.17 Å [cuboctahedron]", "Sc3": "2 In at 3.06 Å, 2 Al at 3.06 Å and 8 Sc (4 at 3.17 and 4 at 3.32 Å) [cuboctahedron]", "In": "8 Sc at 3.06 Å and 4 Al at 3.17 Å [cuboctahedron]", "Al": "8 Sc at 3.06 Å and 4 In at 3.17 Å [cuboctahedron]"}, "lowest_mixture_of_other_formulas": [{"formula": "Sc2In", "space_group": "P6_3/mmc", "share_of_atoms": 0.6, "formation_energy_eV_per_atom": -0.477, "structure_is_from": "the Materials Project"}, {"formula": "ScAl", "space_group": "Pbam", "share_of_atoms": 0.4, "formation_energy_eV_per_atom": -0.479, "structure_is_from": "OQMD"}], "energy_above_that_mixture_meV_per_atom": 81}, "structure": {"cell": {"a": 4.483, "b": 21.578, "c": 4.484}, "sites": [["Sc", "4c", 0, 0.0568, 0.25], ["Sc", "4c", 0, 0.25, 0.25], ["Sc", "4c", 0, 0.4431, 0.25], ["In", "4c", 0, 0.6534, 0.25], ["Al", "4c", 0, 0.8464, 0.25]], "relaxed_in": "r²SCAN", "before_relaxation": {"source": "a calculated one from the Alexandria database", "space_group": "Cmcm", "cell": {"a": 4.537, "b": 21.12, "c": 4.539}, "sites": [["Sc", "4c", 0, 0.0559, 0.25], ["Sc", "4c", 0, 0.25, 0.25], ["Sc", "4c", 0, 0.4438, 0.25], ["In", "4c", 0, 0.653, 0.25], ["Al", "4c", 0, 0.8469, 0.25]]}}, "notes_on_the_results": {"notes": ["The magnetic order is undecided, since the lowest states are too close to rank with confidence. DFT often gives a metal weak moments that the real one lacks, so this one's may not be real."]}, "run_times": {"relaxation_and_ground_state": ["The learned potential PET-MAD, first guess at the structure, which DFT may not use (10 atoms): 25 s on 4 vCPUs (Intel Xeon).", "r²SCAN single point, 4 runs (10 atoms): from 11 s (243 k-points, light settings) to 27 s (200 k-points, spin-polarised, light settings) on 4 vCPUs (Intel Xeon), summing to 79 s.", "r²SCAN single point, 44 runs (spin-polarised): from 6 s (10 atoms, 243 k-points, light settings) to 39 s (20 atoms, 98 k-points, light settings) on 16 vCPUs, summing to 11 min.", "r²SCAN relaxation, 2 runs (10 atoms, spin-polarised): 27 s (216 k-points, 5 steps) and 29 s (432 k-points, 4 steps) on 16 vCPUs.", "r²SCAN single point with band energies (10 atoms, 432 k-points, bands at 198 k-points, spin-polarised): 30 s on 16 vCPUs (AMD EPYC).", "Together these used 3.6 vCPU-hours."]}}